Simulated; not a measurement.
{"property": "adsorption energy", "adsorbate": "HexSH", "adsorbate_name": "hexanethiol", "adsorbate_formula": "C6H14S", "surface": "TiN(111), with a full layer of NH in the places of the next N", "series": ["Adsorption of H2S and the thiols, RSH, on TiN(111), with a full layer of NH in the places of the next N, changing the group R", "Adsorption of HexSH on TiN(111), changing how the surface is ended"], "definition": "The energy of the slab with one adsorbate, less those of the relaxed clean slab and the free adsorbate, so that a negative one means binding. It has no zero-point, thermal or spin–orbit term.", "method": "Plane-wave PAW DFT, with a dipole correction and Gaussian smearing of 0.2 eV, extrapolated to none. r²SCAN+rVV10 relaxed the slabs at a cutoff of 570 eV with a shifted 2×2 mesh, and their energies are single points with a shifted 3×3 mesh. rev-vdW-DF2 and vdW-DF2 each relaxed the lowest structure and its references again, with no search of its own (so a looser form may be lower in it) and with the slab scaled to its own lattice, at 510 eV (570 for vdW-DF2). The free adsorbate is in a box, at Γ with 0.01 eV of smearing, relaxed from a conformer that the learned potential OrbMol chose. The DFT code's cutoffs are the middle of a smooth edge, and its single points have its search for lower electronic states. The slab's runs have no spin.", "slab": "The slab was cut from the bulk crystal, with 7 atomic layers, of which 4 are Ti. The lowest 3 are held at the bulk's places. A held layer of O covers its back. Its pattern was then repeated in a wider cell. Its cell has 76 Ti, 76 N, 19 H and 19 O, and one adsorbate on one side, which is 0.68 per nm².", "search": "The learned potential PET-MAD with D3 and another learned potential proposed poses from 240 starts and 48 further moves. DFT took a few steps in 10 trials, and went on to relax 4. The search was for the whole molecule, and didn't look for its reactions, whose products may lie much lower. Starts were put in contact, so a barrier may lie between the gas and a structure here.", "known_errors": "This sort of face wasn't checked against measurements. On others r²SCAN+rVV10 mostly bound small adsorbates too strongly, with mean errors of 23% for atoms, radicals and CO on bare metals, 31% for other molecules there and 41% on bare conducting compounds. Against the RPA on its own structures, on Cu, Ru, Mo and TiN, r²SCAN+rVV10 bound molecules more strongly by 0.42 eV on average (44%, in 38 cases), and atoms and radicals by 0.45 eV (12%, in 17). rev-vdW-DF2 did so by 21% and 13%. In 70 random cases, two searches that were at least as thorough as this one differed by over 0.05 eV in five (by up to 1.2 eV, or about 50%), and in a sixth only one of them found a minimum with the molecule whole. So a lower structure is missed in a few per cent or more. In 25 cases, 1.3 to 2 times the area moved the energy by 0.02 eV on average (1%), and 0.19 at most. On ten metallic faces two more held layers moved CO's and O's energies by 0.06 eV on average (2%), and by 0.13 at most.", "notes": ["The full, ordered layer is an idealised ending."], "adsorption_energy_eV": {"r²SCAN+rVV10": -0.72, "rev-vdW-DF2": -0.63, "vdW-DF2": -0.63}, "agreement": "The 3 functionals agree on the sign. They span 0.09 eV, or 12% of r²SCAN+rVV10's value.", "log10_of_the_desorption_rate_per_s": {"about": "Only an estimate, which takes the binding energy for the barrier. Its prefactor of 1e16 per second is assumed, and could be off by two or three powers of ten. Each 0.1 eV of error in the energy is about another, and r²SCAN+rVV10 mostly binds too strongly, so the true rate is probably higher, and may lie outside the range. A reaction may come first.", "150 °C": {"r²SCAN+rVV10": 7, "range_over_the_functionals": [7, 8]}, "300 °C": {"r²SCAN+rVV10": 10, "range_over_the_functionals": [10, 10]}}, "in_r²SCAN+rVV10": {"geometry": {"about": "A bond here is a distance within 0.4 Å of the sum of two covalent radii, or 0.3 Å with H.", "binding": "No atom of it is within bonding distance of the surface. It accepts 1 hydrogen bond.", "hydrogen_bonds_ang": [{"surface N–H···S": 2.67}], "height_of_its_lowest_S_over_the_outermost_N_ang": 3.17, "largest_move_in_the_slab_but_for_H_ang": {"Ti": 0.02}, "shortest_distance_to_its_periodic_images_ang": 6.05}, "parts_of_the_energy_eV": {"straining_the_slab": 0.04, "straining_the_adsorbate": 0.01, "between_its_periodic_images_without_the_slab": 0.0, "joining_the_two_in_those_shapes": -0.77}, "rVV10's_term_within_the_whole_eV": -0.5, "bader_charges_e": {"net_on_the_adsorbate's_atoms": -0.01, "at_its_closest_bonds_before_and_after": {"surface H (which had bonds to 1 N)": [0.35, 0.37], "adsorbate S (which had bonds to 1 C and 1 H)": [0.0, -0.07]}}, "dipole_of_the_free_adsorbate_debye": 1.62, "work_function_clean_and_covered_eV": [2.49, 2.57], "other_relaxed_structures": [{"binding": "No atom of it is within bonding distance of the surface, and it has no ordinary hydrogen bond.", "energy_from_the_same_zero_eV": -0.71}, {"binding": "No atom of it is within bonding distance of the surface, and it has no ordinary hydrogen bond.", "energy_from_the_same_zero_eV": -0.68}], "structure": {"about": "In Å, from the slab's nearest atom, with z along the outward normal.", "cell_ang": [[13.02, 0.0, 0.0], [-6.51, 11.276, 0.0], [0.0, 0.0, 34.0]], "adsorbate": ["C 5.66 3.98 2.46", "C 4.14 3.92 2.53", "C 3.61 2.49 2.44", "C 2.09 2.41 2.64", "C 1.55 1.00 2.48", "C 0.11 0.81 2.96", "S -1.13 1.89 2.17", "H 6.02 5.02 2.49", "H 6.04 3.54 1.53", "H 6.12 3.44 3.29", "H 3.70 4.52 1.73", "H 3.80 4.37 3.47", "H 3.88 2.07 1.46", "H 4.10 1.87 3.19", "H 1.59 3.08 1.93", "H 1.84 2.79 3.63", "H 2.17 0.30 3.06", "H 1.63 0.68 1.44", "H -0.20 -0.23 2.84", "H 0.03 1.05 4.02", "H -0.95 1.46 0.90"], "nearest_atoms_of_the_slab": ["H 0.00 0.00 0.00", "H 4.70 3.77 0.00", "H 2.32 2.02 0.01", "H -0.37 3.25 0.00", "H -2.91 1.34 0.01", "H 5.10 0.75 0.02", "H 7.50 2.53 0.01", "N -0.07 0.18 -0.99", "H 2.69 -1.03 0.02", "H 1.96 4.93 0.01", "N -0.41 3.16 -1.01", "N -2.82 1.37 -1.00", "H 7.12 5.52 0.02", "N 2.33 1.97 -1.00", "H 4.39 6.71 0.02", "N 4.72 3.74 -1.01", "N 5.07 0.78 -1.00", "N 7.47 2.55 -1.00", "N 2.67 -1.01 -1.00", "N 1.98 4.93 -1.00", "Ti 0.61 1.76 -2.06", "N 7.12 5.52 -1.00", "Ti -1.79 -0.01 -2.06", "Ti -2.13 2.95 -2.06", "H -2.48 -1.59 0.02", "N 4.38 6.71 -1.00", "H -3.15 4.33 0.02", "Ti 5.75 2.36 -2.06"]}}, "as_the_other_functionals_relaxed_it": {"rev-vdW-DF2": {"lattice_longer_by_percent": 0.1, "distance_from_its_H_to_H_ang": 1.99}, "vdW-DF2": {"lattice_longer_by_percent": 2.5, "binding": "No atom of it is within bonding distance of the surface, and it has no ordinary hydrogen bond.", "distance_from_its_S_to_H_ang": 2.8}}, "orbital_levels_from_the_vacuum_eV": {"about": "An empty level within 1.2 eV of the vacuum is left out.", "r²SCAN+rVV10": {"free_adsorbate": {"highest_filled": -5.74}}}, "runs_below": "They are those on the slab with its adsorbate, and any that ran out of memory. The references' had like inputs, and are left out with their warnings. The first steps were stopped after six on purpose, which the DFT code can call a failure.", "run_times": ["run in the DFT code that needed more memory, 8 runs: 40 to 244 s each on 8 vCPUs (AMD EPYC).", "relaxations with a learned potential, and not DFT (211 atoms): 48 s on one shared H100.", "search for poses with the learned potential PET-MAD-S 1.6.0 and D3 (211 atoms): 2,932 s on 16 vCPUs (AMD EPYC).", "r²SCAN+rVV10 first steps from several poses in the DFT code, 3 runs (211 atoms): 984 to 2,212 s each on 16 vCPUs (AMD EPYC).", "r²SCAN+rVV10 relaxation, 3 runs (211 atoms): 168 to 889 s each on 16 vCPUs (AMD EPYC, Intel Xeon).", "r²SCAN+rVV10 single point, 4 runs (211 atoms): 335 to 544 s each on 32 vCPUs (AMD EPYC, Intel Xeon).", "rev-vdW-DF2 relaxation (211 atoms): 503 s on 16 vCPUs (AMD EPYC).", "rev-vdW-DF2 single point (211 atoms): 116 s on 32 vCPUs (Intel Xeon).", "vdW-DF2 relaxation (211 atoms): 1,069 s on 16 vCPUs (Intel Xeon).", "vdW-DF2 single point (211 atoms): 157 s on 32 vCPUs (AMD EPYC)."]}